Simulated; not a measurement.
{"formula": "La3Se4", "space_group": "I-43d", "property": "relaxed structure and formation energy", "method": {"name": "r²SCAN+rVV10", "program": "dft", "known_error": "On compounds with a large volume per atom in our tests, it missed measured formation enthalpies by 0.06 eV per atom and volumes by 1.7% on average. Its competing phases and elements may have used any of our builds. Put on one zero, their energies agreed within 0.13 meV per atom in nine of ten, but about one magnetic run in fifty ended in another state."}, "notes": ["A learned potential took the relaxation's first steps, and DFT finished it. No distortion of lower symmetry was looked for, except any that an order of spins or orbitals brings, so the crystal may be unstable against one.", "The hull is built from a list of measured and predicted phases of these elements, in the same method. Most of those were relaxed by a learned potential and then loosely by DFT, which in a few left the potential's cell as it was.", "The states at the Fermi level are averaged over about 0.1 eV.", "The formation energy is relative to double hcp La and trigonal Se."], "values": {"formation_energy_eV_per_atom": -2.327, "energy_above_hull_meV_per_atom": 6, "cohesive_energy_eV_per_atom": 5.68, "band_gap_eV": 0.0, "states_at_fermi_level_per_eV_per_atom": 0.94, "unenhanced_sommerfeld_coefficient_mJ_per_K2_per_mol_of_atoms": 2.21, "density_g_per_cm3": 6.55, "volume_Å3_per_atom": 26.54, "magnetic_order": "none", "dimensions_of_bonding": 3, "is_polar": false, "nearest_neighbours_Å": {"La–Se": 3.06}, "neighbours": {"La": "8 Se (4 at 3.06 and 4 at 3.22 Å)", "Se": "6 La (3 at 3.06 and 3 at 3.22 Å)"}, "lowest_mixture_of_other_formulas": [{"formula": "La2Se3", "space_group": "Pnma", "share_of_atoms": 0.714, "formation_energy_eV_per_atom": -2.356, "structure_is_by_analogy": true}, {"formula": "LaSe", "space_group": "Fm-3m", "share_of_atoms": 0.286, "formation_energy_eV_per_atom": -2.274, "structure_is_from": "the Materials Project"}], "energy_above_that_mixture_meV_per_atom": 6}, "measured": ["Measured at an unlisted temperature: a = 9.060 Å (Solid Compound of Transition Elements, Int. Conference Stuttgart 1979, page 114, 1973; COD 1537932). The relaxed volume is 0.1% smaller. In the measured cell, the relaxed fractional coordinates put every atom within 0.01 Å of its measured place.", "The measured superconducting critical temperature is about 8 K, by point-contact Andreev reflection spectroscopy, on a polycrystal (Košuth et al., arXiv:2411.16399, 2024).", "Measured: band gap 0 eV (Th3P4 type, a metal, no gap).", "Measured: formation enthalpy -1340 kJ/mol (298 K).", "Measured: volume 26.56 Å³/atom (diffraction)."], "structure": {"cell": {"a": 9.057}, "sites": [["La", "12a", 0.375, 0, 0.25], ["Se", "16c", 0.0752, 0.0752, 0.0752]], "relaxed_in": "r²SCAN+rVV10", "before_relaxation": {"source": "a measured one from the Crystallography Open Database", "space_group": "I-43d", "cell": {"a": 9.06}, "sites": [["La", "12a", 0.375, 0, 0.25], ["Se", "16c", 0.075, 0.075, 0.075]]}}, "notes_on_the_results": {"notes": ["Through its 8 Se, La shares faces with 8 La, edges with 4 La, and corners with 8 La.", "Learned potentials relaxed some other structures of this formula and put them higher, and DFT didn't calculate them. The nearest is in space group C2/m, and is estimated to lie about 85 meV per atom higher.", "The relaxed crystal is itself among the listed phases, one from the Materials Project, and the Materials Project or the COD lists a sample in its space group.", "No lower state came from starting with parallel or opposed spins."]}, "run_times": {"relaxation_and_ground_state": ["r²SCAN+rVV10 single point, 8 runs (14 atoms): from 12 s (128 k-points, light settings) to 44 s (7×7×7 k-mesh) on 4 vCPUs, summing to 2.9 min.", "r²SCAN+rVV10 single point, 4 runs (spin-polarised, light settings): from 30 s (14 atoms, 5×5×5 k-mesh) to 73 s (28 atoms, 64 k-points) on 16 vCPUs, summing to 2.9 min.", "r²SCAN+rVV10 relaxation (14 atoms, 5×5×5 k-mesh, 5 steps): 16 s on 16 vCPUs (AMD EPYC).", "r²SCAN+rVV10 single point with band energies (14 atoms, 5×5×5 k-mesh, bands at 39 k-points): 38 s on 16 vCPUs (AMD EPYC).", "Together these used 73 vCPU-minutes."]}}